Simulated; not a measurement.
{"formula": "ZnCrO4", "space_group": "C2/m", "property": "band gap under pressure", "method": {"name": "r²SCAN, from cells of slightly less and more volume with the shape and atoms relaxed, at 0 K", "program": "dft", "known_error": "In our tests of r²SCAN on nine mostly stiff crystals without moments, the gap's dE/d ln V was on average 1.0 eV from the measured one and its dE/dP 7 meV per GPa, though a soft crystal's error per GPa can be many times that."}, "notes": ["The remaining notes are on the crystal's structure and ground state.", "The gap in r²SCAN is typically 20 to 30% too narrow, by our tests."], "caution": "Some of these results are doubtful; see the notes after them.", "values": {"gap_slope_with_pressure_meV_per_GPa": -8.7, "gap_slope_with_log_volume_eV": 0.96, "least_direct_gap_slope_with_log_volume_eV": 0.96, "hydrostatic_bulk_modulus_GPa": 110}, "structure": {"cell": {"a": 9.915, "b": 9.106, "c": 6.72, "beta": 104.2}, "sites": [["Zn", "4g", 0, 0.1817, 0], ["Zn", "4i", 0.2049, 0, 0.3635], ["Cr", "4h", 0, 0.2553, 0.5], ["Cr", "4i", 0.2757, 0, 0.9103], ["O", "4i", 0.1431, 0, 0.0374], ["O", "4i", 0.2128, 0, 0.6644], ["O", "8j", 0.044, 0.1553, 0.3153], ["O", "8j", 0.1336, 0.3533, 0.6056], ["O", "8j", 0.1358, 0.3518, 0.0223]], "relaxed_in": "r²SCAN", "starting_structure": "a calculated one from the Alexandria database"}, "ground_state": {"method": "r²SCAN", "program": "dft", "energy_above_hull_meV_per_atom": 20, "band_gap_eV": 2.45, "magnetic_order": "none"}, "notes_on_the_results": {"notes": ["With 2% less and more volume (steps of 0.02 in ln V), and the shape and atoms relaxed, the pressure changes by +2.32 and −2.09 GPa, which is a bulk modulus of 110 GPa. Each 1% of volume changes a by 0.33%, b by 0.39% and c by 0.24%, and the angles too.", "The r²SCAN gap changes by −20 meV when squeezed and by +18 meV when stretched, so dE/d ln V is 0.96 eV and dE/dP is −8.7 meV per GPa.", "The gap stays direct, so the least direct gap has nearly the same slope.", "Its elastic constants didn't settle whether the structure is mechanically stable, and these results are for it with its symmetry kept.", "A slope of under 1 eV in the volume is within the method's error, so even its sign is unsure.", "The remaining notes are on the crystal's structure and ground state.", "The crystal lies 20 meV per atom above another structure of this formula, one from the Materials Project in space group Cmcm."]}, "run_times": {"this_property": ["r²SCAN relaxation in a fixed cell, 7 runs (24 atoms, 147 k-points): from 24 s (3 steps) to 55 s (5 steps) on 16 vCPUs (Intel Xeon), summing to 4.0 min.", "r²SCAN single point with band energies, 3 runs (24 atoms, bands at 60 k-points): from 7 s to 11 s (both of those: 36 k-points) on 16 vCPUs (Intel Xeon), summing to 28 s.", "Together these used 71 vCPU-minutes."]}}